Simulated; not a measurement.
{"formula": "ZrSnF6", "space_group": "Fm-3m", "property": "effective masses", "method": {"name": "r²SCAN without spin–orbit coupling or phonons, as the bare bands' conductivity masses, averaged over each edge's carriers at 300 K", "program": "The DFT code and BoltzTraP2 26.3.1", "known_error": "In our tests against HSE06 with spin–orbit coupling, r²SCAN's mean masses were 8% off for the electrons of 12 semiconductors and 13% off for the holes of nine, which were mostly too light."}, "notes": ["The distance to the next band is the least at one k-point, among the states within 0.1 eV of the edge.", "Spin–orbit coupling on its heavy atoms can change the masses markedly.", "The remaining notes are on the crystal's structure and ground state.", "The gap of a halide in r²SCAN is typically 25 to 35% too narrow, by our tests."], "caution": "The crystal's structure or ground state is in some doubt; see the notes after the results.", "values": {"electron_mass_mₑ": 1.6, "electron_density_of_states_mass_mₑ": 3.7, "effective_density_of_conduction_states_at_300_K_per_cm3": 1.8e+20, "conduction_bottom_at": "L", "distance_to_the_next_conduction_band_eV": 0.18, "hole_mass_mₑ": 0.83, "hole_density_of_states_mass_mₑ": 2.0, "effective_density_of_valence_states_at_300_K_per_cm3": 7.1e+19, "valence_top_at": "L", "distance_to_the_next_valence_band_eV": 2.9}, "structure": {"cell": {"a": 8.829}, "sites": [["Zr", "4a", 0, 0, 0], ["Sn", "4b", 0.5, 0.5, 0.5], ["F", "24e", 0.2285, 0, 0]], "relaxed_in": "r²SCAN", "starting_structure": "a calculated one from the Open Quantum Materials Database"}, "ground_state": {"method": "r²SCAN", "program": "dft", "energy_above_hull_meV_per_atom": 82, "magnetic_order": "none"}, "notes_on_the_results": {"notes": ["The remaining notes are on the crystal's structure and ground state.", "The crystal lies 82 meV per atom above another structure of this formula, a measured one (COD 1567866) in space group P2/c."]}, "run_times": {"this_property": ["r²SCAN single point with band energies, 3 runs (8 atoms, 4×4×4 k-mesh): from 4 s (bands at 20 k-points) to 12 s (bands at 81 k-points) on 4 vCPUs (AMD EPYC), summing to 27 s.", "r²SCAN single point with band energies, 2 runs (8 atoms, 4×4×4 k-mesh, bands at 320 k-points): 5 to 9 s each on 16 vCPUs (AMD EPYC).", "BoltzTraP2, band interpolation and Boltzmann transport (8 atoms, 4 bands, 172 irreducible k-points): 5 s on 4 vCPUs (AMD EPYC).", "Together these used 5.9 vCPU-minutes."]}}